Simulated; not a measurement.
{"series": "infrared bands: on hydroxylated monoclinic HfO₂(-111), with 2.3 terminal OH and 2.3 bridging OH per nm²: MCl₄ binds at O–H and loses Cl as HCl", "what_changes": "the central atom M", "about": "These values are gathered from the members' own records, and the series may have further members that aren't given here. A pair of members is compared in the methods that have both. The methods disagree on it if two put it in opposite orders, each by more than any stated margin, and it's otherwise too close to tell if one is within that margin. Signs are counted likewise. A percentage is null where the mean size is within the margin. Agreement between methods doesn't show that they're right.", "quantities": [{"quantity": "the harmonic wavenumber of the mean O–H stretch of OH on A and M, after the step, in cm⁻¹", "methods_and_checks": ["Plane-wave PAW DFT on slabs in VASP 6.6.1, with each method's force constants at its own minimum, for the atoms around the named group alone. In the quantity's name, M stands for an added group's central atom, A for one of the face's own atoms other than C, N, O or a chalcogen, and Hal for a halogen. A mean is over r²SCAN+rVV10's modes of that motion, by our code's assignment, whatever their phase or intensity, so neither it nor a highest mode need be where a member's band peaks. The other methods' modes are matched to those. Anharmonicity, which these values lack, lowers a stretch of H by about 4%, or more if it's hydrogen-bonded. Against 27 measured bands of groups on oxides and nitrides, mostly as powders or films, r²SCAN+rVV10's wavenumbers (with anharmonicity for stretches of H, and otherwise harmonic) are a median 1.5% off, or 27 cm⁻¹, with 11 too high. 25 are within 6%, and the worst is 9% off. Of 24 differences of 20 cm⁻¹ or more between like bands, 19 have the right sign, and their median error is 60%. 2 more measured bands couldn't be matched with a calculated one. 1 hadn't finished, and couldn't turn the verdict. That missed our marks, which were a median of 2.5%, nine in ten within 6%, four signs in five, and differences to 50%."], "members": [{"member": "Hf", "note": "Here it's the mean O–H stretch of OH on two Hf.", "r²SCAN+rVV10": 3787.0, "rev-vdW-DF2": 3654.0, "PBEsol": 3657.0}, {"member": "Zr", "note": "Here it's the mean O–H stretch of OH on Hf and Zr.", "r²SCAN+rVV10": 3779.0, "rev-vdW-DF2": 3647.0, "PBEsol": 3650.0}], "agreement": {"margin": 10.0, "all methods": {"on_each_member's_sign": {"agree": 2, "disagree": 0}, "on_each_pair's_order": {"agree": 0, "disagree": 0, "too_close_to_tell": 1}}, "rev-vdW-DF2 against r²SCAN+rVV10": {"on_each_member's_sign": {"agree": 2, "disagree": 0}, "on_each_pair's_order": {"agree": 0, "disagree": 0, "too_close_to_tell": 1}, "mean_difference": -132.0, "mean_absolute_difference_as_percent_of_the_mean_size": 3.5, "mean_absolute_difference_in_changes_between_members_as_percent_of_their_mean_size": null}, "PBEsol against r²SCAN+rVV10": {"on_each_member's_sign": {"agree": 2, "disagree": 0}, "on_each_pair's_order": {"agree": 0, "disagree": 0, "too_close_to_tell": 1}, "mean_difference": -130.0, "mean_absolute_difference_as_percent_of_the_mean_size": 3.4, "mean_absolute_difference_in_changes_between_members_as_percent_of_their_mean_size": null}}}, {"quantity": "the harmonic wavenumber of the highest heavy-atom stretch of O on A and M, after the step, in cm⁻¹", "methods_and_checks": ["Plane-wave PAW DFT on slabs in VASP 6.6.1, with each method's force constants at its own minimum, for the atoms around the named group alone. In the quantity's name, M stands for an added group's central atom, A for one of the face's own atoms other than C, N, O or a chalcogen, and Hal for a halogen. A mean is over r²SCAN+rVV10's modes of that motion, by our code's assignment, whatever their phase or intensity, so neither it nor a highest mode need be where a member's band peaks. The other methods' modes are matched to those. Anharmonicity, which these values lack, lowers a stretch of H by about 4%, or more if it's hydrogen-bonded. Against 27 measured bands of groups on oxides and nitrides, mostly as powders or films, r²SCAN+rVV10's wavenumbers (with anharmonicity for stretches of H, and otherwise harmonic) are a median 1.5% off, or 27 cm⁻¹, with 11 too high. 25 are within 6%, and the worst is 9% off. Of 24 differences of 20 cm⁻¹ or more between like bands, 19 have the right sign, and their median error is 60%. 2 more measured bands couldn't be matched with a calculated one. 1 hadn't finished, and couldn't turn the verdict. That missed our marks, which were a median of 2.5%, nine in ten within 6%, four signs in five, and differences to 50%."], "members": [{"member": "Si", "note": "Here it's the highest heavy-atom stretch of O on Hf and Si.", "r²SCAN+rVV10": 911.0, "rev-vdW-DF2": 879.0, "PBEsol": 886.0}, {"member": "Ti", "note": "Here it's the highest heavy-atom stretch of O on Hf and Ti.", "r²SCAN+rVV10": 826.0}]}]}